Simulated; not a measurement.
{"formula": "BaCaPd", "space_group": "Pmma", "property": "orbital make-up of the electronic states", "method": {"name": "r²SCAN+rVV10, with Löwdin's projections of the states", "program": "our DFT code", "known_error": "In our tests on 61 crystals, our DFT code and VASP agreed within 0.05 eV on a centre and 1 point on a share nine times in ten, but another choice of orbitals often changes a share by 10 to 60% of itself, and typically moves a centre by 0.1 eV, or by 0.3 for an early metal's d and 0.7 for a metal's p."}, "notes": ["Our DFT code projects the states on free atoms' orbitals, made orthogonal by Löwdin's method, and our own script averages over energy, so counts and shares are approximate.", "A shell's centre is the mean energy of the middle 80% of its filled states, over all its element's atoms, and its marks are the means around their 10% and 90% points. Its count includes its share of the bonds, so a formally empty shell has one too.", "Energies are from the Fermi level, and states are counted down to −12 eV, or −17 for Ba 5p. A shell may have gaps between its marks, so its centre is a mean and needn't be a level. Weight in a distant band can pull a mark far out, and the centre too.", "Densities of states are of both spins, and are converged to about 5%, except beside narrow peaks and in dips. Those at the Fermi level are averaged over about 0.1 eV, so beside a steep edge they take in its tail.", "The rest of the states lies in shells that aren't named, such as most elements' outer s, or in no orbital, as between the atoms. Most metals' empty p shells aren't projected on, so their neighbours' counts and shares take in part of that weight.", "The empty d shells of Ba and Ca are projected on for the shares, and not for the counts.", "The d shells of Ba and Ca are wide enough to take in part of the neighbours' states, so their weight at the Fermi level can be too high.", "These states are calculated without spin–orbit coupling, which would split Ba 5p."], "values": {"filled_shells": {"Ba 5p": {"electrons_per_atom": 6.0, "centre_eV": -14.44, "lower_mark_eV": -14.7, "upper_mark_eV": -14.2}, "Pd 4d": {"electrons_per_atom": 9.7, "centre_eV": -2.75, "lower_mark_eV": -3.5, "upper_mark_eV": -1.9}}, "states_at_the_fermi_level_per_eV_per_atom": 0.29, "mean_states_per_eV_per_atom_in_ranges_from_the_fermi_level": {"−1.5 to 0 eV": 0.62, "−0.3 to 0 eV": 0.56, "0 to 0.3 eV": 0.37, "0 to 1.5 eV": 0.87}, "shares_at_the_fermi_level_percent": {"Ba 5d": 57, "Ca 3d": 14, "Pd 4d": 4, "the rest": 25}, "states_at_the_fermi_level_per_eV_per_atom_of_its_element": {"Ba 5d": 0.5, "Ca 3d": 0.12, "Pd 4d": 0.038}}, "structure": {"cell": {"a": 4.437, "b": 3.962, "c": 11.667}, "sites": [["Ba", "2e", 0.25, 0, 0.1467], ["Ca", "2f", 0.25, 0.5, 0.6161], ["Pd", "2e", 0.25, 0, 0.4201]], "relaxed_in": "r²SCAN+rVV10", "starting_structure": "a calculated one from the Alexandria database"}, "ground_state": {"method": "r²SCAN+rVV10", "program": "our DFT code", "energy_above_hull_meV_per_atom": 58, "magnetic_order": "none"}, "notes_on_the_results": {"notes": ["Within 1.5 eV of the Fermi level the density of states, per eV and atom and averaged over about 0.1 eV, is highest (1.23) at +1.05 eV. Within 1.5 eV of the Fermi level it is lowest (0.23) at +0.05 eV."]}, "run_times": {"this_property": ["Our DFT code, r²SCAN+rVV10 single point with density of states, 2 runs (6 atoms, 216 k-points, 1,530-point k-mesh for the density of states): 23 to 26 s each on 16 vCPUs (Intel Xeon).", "Of these, the runs added for the analysis of the shells (methods run: r²SCAN+rVV10) used 6.1 vCPU-minutes.", "Of these, the runs added for the analysis of the Fermi level (methods run: r²SCAN+rVV10) used 6.9 vCPU-minutes.", "A calculation may also rest on runs that weren't added for it."]}}